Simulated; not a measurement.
{"formula": "Cr3Se4", "space_group": "P-3m1", "property": "orbital make-up of the electronic states", "method": {"name": "r²SCAN+rVV10, with Löwdin's projections of the states", "program": "our DFT code", "known_error": "In our tests on 61 crystals, our DFT code and VASP agreed within 0.05 eV on a centre and 1 point on a share nine times in ten, but another choice of orbitals often changes a share by 10 to 60% of itself, and typically moves a centre by 0.1 eV, or by 0.3 for an early metal's d and 0.7 for a metal's p."}, "notes": ["Our DFT code projects the states on free atoms' orbitals, made orthogonal by Löwdin's method, and our own script averages over energy, so counts and shares are approximate.", "A shell's centre is the mean energy of the middle 80% of its filled states, over all its element's atoms, and its marks are the means around their 10% and 90% points. Its count includes its share of the bonds, so a formally empty shell has one too.", "Energies are from the Fermi level, and states are counted down to −17 eV. A shell may have gaps between its marks, so its centre is a mean and needn't be a level. Weight in a distant band can pull a mark far out, and the centre too.", "Densities of states are of both spins, and are converged to about 5%, except beside narrow peaks and in dips. Those at the Fermi level are averaged over about 0.1 eV, so beside a steep edge they take in its tail.", "The rest of the states lies in shells that aren't named, such as most elements' outer s, or in no orbital, as between the atoms. Most metals' empty p shells aren't projected on, so their neighbours' counts and shares take in part of that weight.", "These states are calculated without spin–orbit coupling, which would split Se 4p.", "The remaining notes are on the crystal's structure and ground state.", "Without a U, r²SCAN+rVV10 can turn an insulating sulfide or selenide with moments into a metal, as r²SCAN did GaV₄S₈ in our tests, though most such metals had no gap in HSE06 either.", "r²SCAN+rVV10 can give a metal moments that are too large, or that the real one lacks, and can choose the wrong order.", "r²SCAN's large moments on Cr made several metals' volumes over 5% too large in our tests."], "caution": "The crystal's structure or ground state is in some doubt; see the notes after the results.", "structure": {"cell": {"a": 3.664, "c": 11.931}, "sites": [["Cr", "1a", 0, 0, 0], ["Cr", "2c", 0, 0, 0.2666], ["Se", "2d", "1/3", "2/3", 0.1295], ["Se", "2d", "1/3", "2/3", 0.626]], "relaxed_in": "r²SCAN+rVV10", "starting_structure": "a calculated one from the Alexandria database"}, "values": {"filled_shells": {"Cr 3d": {"electrons_per_atom": 4.8, "centre_eV": -2.65, "lower_mark_eV": -5.3, "upper_mark_eV": -1.3}, "Se 4p": {"electrons_per_atom": 4.6, "centre_eV": -3.84, "lower_mark_eV": -6.1, "upper_mark_eV": -1.7}}, "states_at_the_fermi_level_per_eV_per_atom": 0.31, "mean_states_per_eV_per_atom_in_ranges_from_the_fermi_level": {"−1.5 to 0 eV": 0.34, "−0.3 to 0 eV": 0.19, "0 to 0.3 eV": 0.35, "0 to 1.5 eV": 0.53}, "shares_at_the_fermi_level_percent": {"Cr 3d": 60, "Se 4p": 29, "the rest": 11}, "states_at_the_fermi_level_per_eV_per_atom_of_its_element": {"Cr 3d": 0.43, "Se 4p": 0.16}}, "ground_state": {"method": "r²SCAN+rVV10", "program": "our DFT code", "energy_above_hull_meV_per_atom": 67, "magnetic_order": "ferromagnetic"}, "notes_on_the_results": {"notes": ["Within 1.5 eV of the Fermi level the density of states, per eV and atom and averaged over about 0.1 eV, is highest (1.15) at +1.45 eV. Within 1.5 eV of the Fermi level it is lowest (0.071) at −0.80 eV.", "The remaining notes are on the crystal's structure and ground state.", "The crystal lies 67 meV per atom above another structure of this formula, one from the Materials Project in space group C2/m.", "The Cr ions lie on a symmetry axis and, by a rough count from the net moment, may have their d level partly filled, and no run started from a Jahn–Teller distortion that alternates from ion to ion. So r²SCAN+rVV10 could have missed a gap that needs such a distortion, or an order of the orbitals or charges."]}, "run_times": {"this_property": ["Our DFT code, r²SCAN+rVV10 single point with density of states (7 atoms, 363 k-points, 2,646-point k-mesh for the density of states, spin-polarised): 16 s on 16 vCPUs (AMD EPYC)."]}}